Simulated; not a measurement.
{"formula": "HgAsS2", "space_group": "C2", "property": "effective masses", "method": {"name": "r²SCAN+rVV10 without spin–orbit coupling or phonons, as the bare bands' conductivity masses, averaged over each edge's carriers at 300 K", "program": "The DFT code and BoltzTraP2 26.3.1", "known_error": "In our tests against HSE06 with spin–orbit coupling, r²SCAN's mean masses were 8% off for the electrons of 12 semiconductors and 13% off for the holes of nine, which were mostly too light."}, "notes": ["The layers lie in the ab plane.", "By the lengths of its bonds it only just counts as layered, so the mass within its layers needn't be that of separate sheets.", "A carrier's mass is the harmonic mean over directions.", "The distance to the next band is the least at one k-point, among the states within 0.1 eV of the edge.", "Coordinates of k are in the reciprocal axes of the conventional cell.", "The remaining notes are on the crystal's structure and ground state.", "The gap in r²SCAN+rVV10 is typically 20 to 30% too narrow, by our tests."], "structure": {"cell": {"a": 12.001, "b": 5.678, "c": 6.574, "beta": 119.54}, "sites": [["Hg", "4c", 0.1947, 0, 0.1551], ["As", "4c", 0.0449, 0.6039, 0.3638], ["S", "4c", 0.0657, 0.9957, 0.3409], ["S", "4c", 0.1439, 0.5192, 0.9641]], "relaxed_in": "r²SCAN+rVV10", "starting_structure": "a calculated one from the Alexandria database"}, "values": {"electron_mass_mₑ": 0.59, "electron_masses_by_direction_mₑ": {"at 16° from c": 0.3, "along b": 0.97, "at 16° from the normal to the bc plane": 1.4}, "electron_mass_within_layers_mₑ": 0.65, "electron_density_of_states_mass_mₑ": 0.73, "effective_density_of_conduction_states_at_300_K_per_cm3": 1.6e+19, "conduction_bottom_at": "zone-boundary point k = (1, 0, −0.5)", "distance_to_the_next_conduction_band_eV": 1.05, "hole_mass_mₑ": 0.63, "hole_masses_by_direction_mₑ": {"along b": 0.46, "at 6° from [10−1]": 0.55, "at 27° from the normal to the ab plane": 1.4}, "hole_mass_within_layers_mₑ": 0.53, "hole_density_of_states_mass_mₑ": 1.1, "effective_density_of_valence_states_at_300_K_per_cm3": 2.8e+19, "valence_top_at": "near k = (0, 0.33, 0)", "distance_to_the_next_valence_band_eV": 0.64}, "ground_state": {"method": "r²SCAN+rVV10", "program": "dft", "energy_above_hull_meV_per_atom": 47, "magnetic_order": "none"}, "run_times": {"this_property": ["r²SCAN+rVV10 single point with band energies, 5 runs (8 atoms, 48 k-points): from 10 s (bands at 86 k-points) to 25 s (bands at 320 k-points) on 16 vCPUs (Intel Xeon), summing to 87 s.", "r²SCAN+rVV10 single point with band energies (8 atoms, 48 k-points, bands at 1 k-point): 12 s on 4 vCPUs (Intel Xeon).", "BoltzTraP2, band interpolation and Boltzmann transport (8 atoms, 2 bands, 583 irreducible k-points): 6 s on 4 vCPUs (AMD EPYC).", "Together these used 24 vCPU-minutes."]}}